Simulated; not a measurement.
{"formula": "ZrSiS", "space_group": "P4/nmm", "property": "sound speeds, the Debye temperature, and rough estimates of the thermal conductivity", "method": {"name": "Christoffel's equation for sound, starting from the crystal as relaxed in OFR2", "program": "VASP 6.6.1", "run_in": "OFR2", "by_quantity": ["Debye temperature, longitudinal speed of sound, transverse speed of sound: OFR2, from the elastic constants"], "in_general": "The elastic constants, from strained cells in the ground state's own method, give the speeds and the Debye temperature. Cahill's model gives the conductivity of a glass, and Slack's formula a rough one for the crystal, with no scattering calculated and the anharmonicity guessed from Poisson's ratio. In our test on 51 measured crystals, with r²SCAN's elastic constants, Slack's was typically off by a factor of 2.6, either way. The ground state's own program gives the stresses. Our own scripts fit the elastic constants to them, and apply the published formulas."}, "structure": {"origin_choice": 2, "cell": {"a": 3.542, "c": 8.066}, "sites": [["Zr", "2c", 0.25, 0.25, 0.2696], ["Si", "2a", 0.75, 0.25, 0], ["S", "2c", 0.25, 0.25, 0.6209]], "relaxed_in": "OFR2", "starting_structure": "a measured one from the Crystallography Open Database"}, "values": {"longitudinal_sound_speed_of_a_polycrystal_in_km/s": 7.36, "shear_sound_speed_of_a_polycrystal_in_km/s": 4.44, "Debye_mean_of_the_sound_speeds_in_km/s": 4.89, "highest_sound_speed_in_any_direction_in_km/s": 7.82, "lowest_sound_speed_in_any_direction_in_km/s": 4.05, "acoustic_impedance_of_a_polycrystal_in_MRayl": 36.5, "Debye_temperature_from_the_elastic_constants_in_K": 568, "least_lattice_thermal_conductivity_at_300_K_by_Cahill's_model_in_W/(m_K)": 1.12, "lattice_thermal_conductivity_at_300_K_by_Slack's_formula_in_W/(m_K)": null}, "notes_on_the_results": {"notes": ["Sound, from the elastic constants by VASP's OFR2: in a polycrystal 7.36 km/s lengthwise and 4.44 in shear, from a bulk modulus of 138 GPa, a shear modulus of 97.9 GPa and a density of 4.97 g/cm³. Its acoustic impedance is 36.5 MRayl.", "The three waves' speeds in km/s are 7.38, 5.12 and 4.40 along a; 6.70, 4.40 and 4.40 along c. Over all directions they range from 4.05 to 7.82.", "Debye temperature: 568 K, from a mean speed of 4.89 km/s, which is over the single crystal's directions and weights the slowest waves most.", "Cahill's model gives 1.12 W/(m K) at 300 K for the conductivity that its lattice would have as a glass, which is roughly the least that it could have.", "In OFR2 it is a metal, whose electrons carry and scatter heat, so Slack's estimate is left out."]}, "run_times": {"this_calculation": ["The learned potential PET-OMat, finite-difference Hessian to precondition DFT's relaxation, 4 runs (6 atoms): 11 to 13 s each on 4 vCPUs (AMD EPYC), summing to 47 s.", "VASP, OFR2 relaxation in a fixed cell for the elastic constants, 4 runs (6 atoms, 3,249 k-points): from 31 min (9 steps) to 2.9 h (17 steps) on 32 vCPUs (AMD EPYC), summing to 5.6 h.", "Together these used 178 vCPU-hours."]}}